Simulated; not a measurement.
{"formula": "Co5Zn4", "space_group": "I4/mmm", "property": "optical response and colour of a metal", "method": {"name": "r²SCAN", "program": "dft", "known_error": "In our tests on 21 metals, its reflectance near 633 nm missed the measured one by 4 percentage points in the median, but by 19 to 28 in copper, TiN and AuAl₂, and in an earlier test by 38 in VN."}, "notes": ["The spectrum is that of independent particles, without local fields or spin–orbit coupling. The free electrons' damping isn't calculated, but taken as 0.1 eV. The transitions between bands are smeared by 0.1 eV, and their lifetimes, which would smooth peaks and dips, are left out.", "A reflectance is a flat surface's at normal incidence, and the colour is that of its mirror reflection in daylight. They and ε are means over polarisations. The film is free-standing and has that mean ε, and the sunlight is AM1.5G. The sphere is far smaller than the wavelength, and a value for a range is a mean over photon energy.", "These are the figures of the magnetic order that is given, and can change much with that order. The plasma energy and colour can be far off if the moments are false.", "The lowest plasmon is taken as the first energy at which ε₁ rises through zero with an ε₂ under 2, or under 5 if that zero is sharp. The strongest peak of energy loss can lie far higher. Over 8 eV ε₁ often grazes zero, so the plasmon can be many eV wide, and another zero could have counted. Its energy hasn't been tested against measurement.", "The remaining notes are on the crystal's structure and ground state.", "r²SCAN puts the magnetic metals Cr, Fe and Co too low in energy beside many of their compounds, so one that has been made can seem unstable, most of all where that element is among its competing phases.", "r²SCAN can give a metal moments that are too large, or that the real one lacks, and can choose the wrong order."], "structure": {"cell": {"a": 7.712, "c": 3.64}, "sites": [["Co", "2a", 0, 0, 0], ["Co", "8h", 0.335, 0.335, 0], ["Zn", "8i", 0.3232, 0, 0]], "relaxed_in": "r²SCAN", "starting_structure": "a calculated one from the Alexandria database"}, "values": {"unscreened_plasma_energy_of_free_electrons_eV": 5.73, "polarisation_of_plasmon_and_onset": "none, as they are those of the mean ε", "lowest_plasmon_eV": 14.17, "interband_onset_eV": null, "reflectance_percent": {"450 nm": 49, "550 nm": 57, "633 nm": 60, "650 nm": 61}, "permittivity_at_633_nm": {"ε1": -6.5, "ε2": 17}, "interband_ε2": {"0.5 eV": 73, "0.75 eV": 33, "1 eV": 23, "1.25 eV": 20, "1.5 eV": 18, "2 eV": 17, "3 eV": 11, "5 eV": 8.9}, "plasmonic_quality_−ε1/ε2_at_633_nm": 0.38, "colour_CIELAB": {"L*": 80, "a*": 0, "b*": 7, "C*": 7}, "sunlight_absorbed_by_an_opaque_piece_percent": 35, "daylight_through_a_10_nm_film_percent": 28, "width_of_hyperbolic_range_eV": 0.0, "absorption_of_a_small_sphere_in_water_um2_per_um3": {"400 to 700 nm": 20, "700 to 1350 nm": 5.4}, "mean_interband_ε2_from_800_to_2500_nm": 29}, "ground_state": {"method": "r²SCAN", "program": "dft", "energy_above_hull_meV_per_atom": 98, "magnetic_order": "ferromagnetic"}, "notes_on_the_results": {"notes": ["The free electrons' plasma energy is 5.73 eV (5.7 across c and 5.8 along c). With the transitions between bands, the lowest plasmon lies at 14.17 eV, where the mean ε₁ rises through zero and ε₂, with the free electrons' part, is 1.4.", "The mean ε₂ of the transitions between bands is already over 1 at 0.3 eV, the lowest energy that is looked at, so no onset is given. A clear window, in which it stays under 1 just above the plasmon, is looked for only where the plasmon lies under 5 eV.", "The absorption of a small sphere of it in water has no strong, clear peak between 0.5 and 5 eV, but rises to 58 μm² per μm³ by 5 eV. The sphere's plasmon needs ε₁ near −3.5 and a small ε₂.", "The remaining notes are on the crystal's structure and ground state.", "The search of magnetic orders also led to another form, with space group Fmmm and 12.10 Å³ per atom, which is 10 meV per atom lower, and which the energy above the hull doesn't count."]}, "run_times": {"this_property": ["r²SCAN single point with independent-particle optics (9 atoms, 1,029 k-points, 135 bands, k·p interpolation between the k-points, spin-polarised): 2.7 min on 16 vCPUs (Intel Xeon)."]}}